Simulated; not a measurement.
{"film": "amorphous In–Ga oxide (In:Ga = 1:5)", "defect": "an oxygen vacancy", "method": "Plane-wave PAW DFT in VASP 6.6.1, with the potentials In_d, Ga_d_GW, Zn, O and H, at 450 eV, in a periodic amorphous cell of about 72 metal atoms, made self-consistent at the one k-point (¼, ¼, ¼). Each run begins with a rough one in PBEsol, which in a charged cell gives a BRMIX warning, as it starts from neutral atoms. Every run is a single point at a structure that r²SCAN relaxed in our DFT code, in a cell that a learned potential had quenched. A defect's structure is a minimum from a search about one site. It needn't be the lowest there, nor its charge the stable one. The cell has one defect for about 100 O, and a uniform background cancels any charge. Its O are matched to the perfect film's by the least movement, which also names any vacant site, and a distance from the defect is from the nearest of that site and its H. r²SCAN and LAK are meta-GGAs, and HSE06 is a screened hybrid. A quadrupole coupling, as NMR sees it, is C_Q = eQV_zz/h, where V_zz is the largest principal value in size of the electric field gradient at the nucleus, with the atoms at rest and no spin. η is that tensor's asymmetry, from 0 to 1, and near 1 the sign of C_Q means little. Q is 2.85783 for ²H, −25.58 for ¹⁷O, 772 for ¹¹⁵In, 107 for ⁷¹Ga and 122 for ⁶⁷Zn, in mb (Pyykkö, Mol. Phys. 116, 1328, 2018), the last good to 8%. The cores are frozen, so their polarisation is left out. The atoms described are any H, any hydroxyl's O, the nearest metal to any H on metal and, where electrons are trapped, the nearby metal or pair of metals whose spheres gain most s electrons in r²SCAN. Beside an H, those must also match the metals that hold the electrons in our DFT code. If that leaves no O or no metal, the most changed one is added, which is that within 4 Å whose 1s level the defect moves most, up or down. In, Ga and Zn count as bonded to O within 2.65, 2.35 and 2.5 Å, and to H within 2.45, 2.2 and 2.25, and H to O within 1.3.", "film's_making": "The film is modelled by 8 cubic, periodic and stoichiometric cells of 180 atoms, with no surface and no hydrogen of their own. A learned potential cooled each from a melt, at 10 K/ps from 1,900 to 700 K, at no pressure. r²SCAN relaxed the cells to zero pressure, though a cube keeps a shear stress of about 1 GPa, and aged them: it put a vacancy (neutral, and +2) or a proton at each O, or a hydride beside each metal atom, relaxed, undid that and relaxed again, and kept any form that was over 0.04 eV lower with no O–O or metal–metal bond. A wider search can still find lower ones. A sputtered or ALD film isn't made so, and its structure may differ.", "known_errors": "Against PySCF's r²SCAN with all electrons in 11 small molecules, the gradients at In, Ga and Zn were on average 10 to 12% too small with the usual potentials, and 2 to 4% with semicore ones, which free the next s and p shells. With either they were about 4% too small at O, and 3% too large at H. In four cells of amorphous InGaZnO₄, semicore potentials raised In's by 10%, Ga's by 9% and Zn's by 4%. No value here is corrected for that. In five defects' cells with the usual potentials, a cutoff of 600 eV or four k-points moved an element's in r²SCAN by under 1% on average. No larger cell was tried, and no second code has repeated a film.", "lab_check": "Against seven measured couplings of Zn, Ga and O in crystalline oxides and hydroxides, r²SCAN's median miss was 20%, which misses our bar of 15%, LAK's 20% and HSE06's 18%. r²SCAN's were 20 to 26% too small at three Ga, 43% at the one Zn, and up to 17% too large at three O. With semicore potentials, which we tried afterwards, its median miss was 18%. We found none at In or H, or in a film.", "series": "Quadrupole couplings: oxygen vacancies in amorphous In–Ga oxide (In:Ga = 1:5)", "cell": {"name": "cell 4, site 110", "atoms_with_no_defect": "In12 Ga60 O108", "side_Å": 13.06, "film's_density_g/cm³": 5.5}, "charge": "+2", "metals_about_the_vacant_site_in_the_perfect_film": "Ga3", "atoms_within_4_Å_of_the_defect_or_described_below,_by_their_numbers_in_this_cell,_xyz_in_Å": "the vacant site: 0.00 0.00 0.00; O 128: 1.41 1.12 -0.79; Ga 58: 2.09 -0.35 0.13; Ga 43: -0.10 2.12 -0.86; O 125: 1.41 -1.62 -1.02; O 152: 1.71 -0.01 1.90; Ga 55: 0.11 -0.49 2.61; Ga 56: -0.20 -1.94 -1.84; O 87: -1.51 -1.07 1.95; O 174: -1.96 -1.55 -1.42; O 94: -2.20 1.65 0.86; O 176: -1.74 1.73 -1.84; O 173: 0.19 2.38 2.31; O 110: -0.28 -1.19 -3.47; O 115: 0.46 -2.29 2.93; O 133: -0.29 3.75 -0.08; Ga 25: -1.12 -2.98 2.07; Ga 16: -3.07 2.24 -0.62; In 2: -2.25 -0.19 -3.12; Ga 33: -1.62 2.69 2.28; O 98: 0.63 2.91 -2.50; O 109: 2.66 -2.73 0.88; In 10: -3.24 0.22 2.19; O 83: 3.89 -0.28 0.58; Ga 52: -3.37 -2.07 -0.31", "nuclei": [{"nucleus": "¹⁷O of atom 125", "is": "the most changed O within 4 Å", "neighbours_(and_how_many_O_each_metal_has)": "Ga at 1.84 Å (4 O), Ga at 1.84 Å (4 O), Ga at 1.96 Å (5 O)", "from_the_defect_Å": 2.37, "in_the_perfect_film": "Ga at 1.87 Å (5 O), Ga at 1.96 Å (5 O), Ga at 1.99 Å (5 O)", "moved_from_there_Å": 0.54, "in_the_perfect_film_in_r²SCAN": {"C_Q_MHz": 3.36, "η": 0.86}, "C_Q_MHz": {"r²SCAN": 4.71, "LAK": 4.35, "HSE06": 4.92}, "η": {"r²SCAN": 0.45, "LAK": 0.43, "HSE06": 0.46}}, {"nucleus": "⁷¹Ga of atom 56", "is": "the most changed metal within 4 Å", "neighbours": "O at 1.80, 1.84, 1.84 and 1.85 Å; nearest metal Ga at 2.90 Å", "from_the_defect_Å": 2.68, "in_the_perfect_film": "O at 1.87, 1.91, 1.94, 1.98 and 1.99 Å; nearest metal Ga at 2.90 Å", "moved_from_there_Å": 0.71, "in_the_perfect_film_in_r²SCAN": {"C_Q_MHz": 9.6, "η": 0.62}, "C_Q_MHz": {"r²SCAN": 20.8, "LAK": 20.7, "HSE06": 21.7}, "η": {"r²SCAN": 0.68, "LAK": 0.67, "HSE06": 0.69}}], "other_atoms_within_4_Å": {"columns": "the atom (and its neighbours), its distance from the defect in Å, C_Q in MHz in the perfect film in r²SCAN, the same here in r²SCAN, LAK and HSE06, and η here in r²SCAN", "rows": ["O 128 (InGa2) 1.97 1.80 4.93 4.53 5.22 0.79", "Ga 58 (4 O, was 5 O) 2.13 -18.3 -19.3 -19.3 -19.9 0.68", "Ga 43 (4 O) 2.29 -17.0 26.1 26.5 27.2 0.98", "O 152 (InGa2) 2.56 4.06 5.60 5.30 5.77 0.27", "Ga 55 (4 O, was 5 O) 2.65 -27.0 20.7 20.8 21.5 0.73", "O 87 (InGa2) 2.68 -4.15 4.57 4.23 4.80 0.46", "O 174 (InGa2) 2.87 5.22 5.42 -5.10 5.68 0.98", "O 94 (InGa2) 2.88 -4.60 -3.75 -3.53 -3.90 0.49", "O 176 (InGa3, was InGa2) 3.06 4.81 2.18 -2.15 2.28 0.98", "O 173 (InGa2, was InGa3) 3.32 -2.16 3.99 3.79 4.12 0.44", "O 110 (InGa2) 3.68 -4.34 -4.41 -4.08 -4.60 0.59", "O 115 (Ga3) 3.75 5.49 3.92 3.62 4.14 0.84", "O 133 (InGa2) 3.76 -3.39 3.47 -3.29 3.57 0.95", "Ga 25 (5 O, was 4 O) 3.80 -22.0 13.4 13.4 13.8 0.66", "Ga 16 (4 O) 3.85 25.0 -22.0 -21.9 -22.9 0.59", "In 2 (6 O) 3.85 -120 -230 -227 -244 0.21", "Ga 33 (4 O) 3.88 20.1 17.8 17.8 18.2 0.61", "O 98 (InGa3, was InGa2) 3.89 5.14 -1.85 -1.69 -1.97 0.56", "O 109 (InGa2) 3.91 5.62 5.38 5.16 5.50 0.52", "In 10 (6 O) 3.92 156 -206 -205 -217 0.21", "O 83 (In2Ga2) 3.94 2.23 2.70 2.60 2.77 0.42", "Ga 52 (4 O) 3.96 33.6 31.8 31.9 32.8 0.10"]}, "run_times": ["r²SCAN ground state, with core levels and field gradients, in VASP, 2 runs (179 to 180 atoms): 419 to 686 s each on 16 vCPUs (AMD EPYC, Intel Xeon).", "LAK ground state, with core levels and field gradients, in VASP (179 atoms): 736 s on 16 vCPUs (AMD EPYC).", "HSE06 ground state, with core levels and field gradients, in VASP (179 atoms): 4,838 s on 16 vCPUs (AMD EPYC)."]}